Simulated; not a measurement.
{"material": "amorphous Hf₀.₉Ti₀.₁O₂ on monolayer WSe₂", "family": "amorphous insulators on monolayer channels", "design": {"channel": "WSe2", "host": "Hf", "guest": "Ti", "share": 0.1, "nitrogen": 0}, "what": "one cell of amorphous Hf₀.₉Ti₀.₁O₂", "formula": "Hf30Ti3O66", "method": "Quenched from the melt with the learned potential PET-MAD, which also gave the vibrations, and relaxed with its cell in r²SCAN (our DFT code). The gap with vibrations is from one snapshot, so its difference from the gap at rest is noisy. A gap is at Γ. It passes over one filled level for every 20 anions, and up to as many empty ones that are spread over fewer than ten atoms. The optical permittivity is from r²SCAN in VASP.", "check_against_measurements": {"summary": "This method failed its check, against 20 barriers for holes by photoemission on MoS₂ and WS₂ of one or more layers. A change of insulator was 1.31 eV off (root mean square), where 0.5 was allowed and predicting no change gives 1.28. The values were 1.0 eV off, and the worst, one each of TiO₂ and ZnO, 2.5 eV. Three changes of channel on silica were 0.95 eV off, against 0.57. Six conduction edges by internal photoemission were from 0.4 eV too low to 1.4 eV too high. These figures are from before hydrogen was tethered to the anions in the melt. The channel's gap, which the barrier for electrons subtracts, is unchecked, as are the density, the permittivity and the bonds.", "properties": {}}, "caveats": ["By our own rule, a cell is partly crystallised if its cations' strongest Bragg peak is over half a perfect crystal's. Glassy ones have 0.15 to 0.4 of it, and some lie between.", "The hybrid's gaps of these glasses can miss those of real films by about 2 eV either way. Silica's is 9.9 eV against a measured 8.9 (Afanas'ev and Stesmans, 2000)."], "quench_ps": 13.8, "partly_crystallised": false, "density_g_cm3": 8.895, "optical_permittivity_zz": 4.262, "gap_ev": {"r2scan": 4.199, "hse06": 5.372, "dielectric_dependent_pbe0": 5.99, "dielectric_dependent_pbe0_with_vibrations": 5.907}, "cations": {"Hf": {"anions_around": 6.6, "median_bond_angstrom": 2.121}, "Ti": {"anions_around": 5.0, "median_bond_angstrom": 1.861}}, "largest_force_left_ev_angstrom": 0.021, "structure_from_learned_potential": {"lattice_angstrom": [[10.698, 0.0, 0.0], [0.0, 10.698, 0.0], [0.0, 0.0, 10.698]], "sites_fractional": [["Hf", 0.2864, 0.0229, 0.3623], ["Hf", 0.4645, 0.8508, 0.9337], ["Hf", 0.7373, 0.544, 0.8585], ["Hf", 0.6776, 0.0827, 0.0672], ["Hf", 0.578, 0.8232, 0.2291], ["O", 0.1157, 0.3899, 0.3246], ["O", 0.5585, 0.1324, 0.9199], ["Hf", 0.9527, 0.8663, 0.6804], ["O", 0.4881, 0.6562, 0.3086], ["O", 0.7252, 0.7124, 0.2678], ["O", 0.2368, 0.6796, 0.3842], ["O", 0.6284, 0.0005, 0.6242], ["O", 0.4524, 0.8676, 0.729], ["Hf", 0.8239, 0.8409, 0.9348], ["O", 0.0884, 0.6945, 0.0398], ["O", 0.3816, 0.4748, 0.9496], ["O", 0.021, 0.6684, 0.7057], ["O", 0.9806, 0.8686, 0.2569], ["Ti", 0.2481, 0.4863, 0.3356], ["O", 0.289, 0.883, 0.5133], ["O", 0.7937, 0.1601, 0.9308], ["O", 0.2761, 0.6034, 0.1761], ["Hf", 0.1467, 0.7465, 0.2146], ["O", 0.5789, 0.2278, 0.1567], ["Hf", 0.3925, 0.5745, 0.7744], ["O", 0.7614, 0.402, 0.386], ["Hf", 0.9541, 0.1526, 0.822], ["Hf", 0.6539, 0.5597, 0.3896], ["O", 0.8922, 0.0871, 0.4299], ["O", 0.0208, 0.822, 0.4996], ["O", 0.8001, 0.8702, 0.5519], ["O", 0.0092, 0.3365, 0.8124], ["O", 0.794, 0.7376, 0.7618], ["O", 0.6407, 0.8937, 0.8752], ["O", 0.391, 0.1486, 0.7192], ["Hf", 0.189, 0.3555, 0.8937], ["Hf", 0.4819, 0.3008, 0.8743], ["O", 0.1387, 0.1591, 0.8778], ["O", 0.0819, 0.5443, 0.5106], ["O", 0.2354, 0.1027, 0.5431], ["Hf", 0.643, 0.8145, 0.6777], ["O", 0.9383, 0.3434, 0.5296], ["O", 0.8299, 0.6599, 0.9881], ["O", 0.8063, 0.9447, 0.0886], ["Hf", 0.6773, 0.1102, 0.7701], ["Hf", 0.1557, 0.7117, 0.5589], ["Hf", 0.9686, 0.5394, 0.0786], ["O", 0.3114, 0.9629, 0.9099], ["Hf", 0.0144, 0.4642, 0.6724], ["O", 0.1068, 0.1014, 0.3457], ["O", 0.8214, 0.4741, 0.7085], ["Hf", 0.3068, 0.9819, 0.6943], ["O", 0.8917, 0.4242, 0.2025], ["O", 0.5701, 0.6343, 0.7949], ["O", 0.1677, 0.8438, 0.7143], ["O", 0.4069, 0.182, 0.4088], ["O", 0.6611, 0.1912, 0.4743], ["Hf", 0.7293, 0.3404, 0.5718], ["Hf", 0.7323, 0.3598, 0.1251], ["O", 0.4561, 0.9014, 0.3505], ["O", 0.8066, 0.1796, 0.1776], ["O", 0.153, 0.3106, 0.6166], ["O", 0.0011, 0.852, 0.877], ["O", 0.3724, 0.3868, 0.7361], ["O", 0.6105, 0.2843, 0.7286], ["Hf", 0.0474, 0.1693, 0.5189], ["Ti", 0.7286, 0.0411, 0.4723], ["Hf", 0.3325, 0.2739, 0.579], ["O", 0.3296, 0.1254, 0.1936], ["O", 0.3353, 0.4293, 0.4643], ["O", 0.0008, 0.6249, 0.2607], ["O", 0.612, 0.482, 0.2052], ["O", 0.8344, 0.6161, 0.4541], ["O", 0.6131, 0.4162, 0.959], ["O", 0.8392, 0.4326, 0.9808], ["O", 0.3264, 0.7138, 0.8891], ["O", 0.5952, 0.4688, 0.5406], ["O", 0.3358, 0.6543, 0.6143], ["Hf", 0.1378, 0.7165, 0.8597], ["Hf", 0.4148, 0.7467, 0.4586], ["Hf", 0.9453, 0.4715, 0.3785], ["Ti", 0.4357, 0.2429, 0.251], ["O", 0.7127, 0.9425, 0.3292], ["O", 0.1752, 0.5287, 0.7966], ["O", 0.8264, 0.1966, 0.6818], ["O", 0.837, 0.9819, 0.7877], ["O", 0.3695, 0.3952, 0.2243], ["O", 0.3269, 0.2441, 0.9775], ["Hf", 0.9467, 0.0537, 0.2305], ["Hf", 0.8588, 0.7906, 0.3809], ["O", 0.0268, 0.0513, 0.6648], ["Hf", 0.4441, 0.5464, 0.1167], ["O", 0.1067, 0.4266, 0.0347], ["Hf", 0.2314, 0.0834, 0.0296], ["O", 0.0563, 0.078, 0.088], ["O", 0.5153, 0.7179, 0.0671], ["O", 0.5891, 0.7238, 0.5228], ["O", 0.5357, 0.9518, 0.0948], ["O", 0.2356, 0.908, 0.2107]]}, "structure_after_r2scan": {"lattice_angstrom": [[10.807, -0.064, -0.198], [-0.064, 10.641, -0.112], [-0.198, -0.112, 10.645]], "sites_fractional": [["Hf", 0.2867, 0.0239, 0.3651], ["Hf", 0.4698, 0.8534, 0.9346], ["Hf", 0.7367, 0.5436, 0.8539], ["Hf", 0.6804, 0.0805, 0.0653], ["Hf", 0.5721, 0.824, 0.2338], ["O", 0.1087, 0.3911, 0.3183], ["O", 0.561, 0.1293, 0.9159], ["Hf", 0.9546, 0.8667, 0.6805], ["O", 0.4837, 0.6514, 0.3099], ["O", 0.7174, 0.7127, 0.2699], ["O", 0.2331, 0.6768, 0.3855], ["O", 0.6304, 0.9985, 0.6199], ["O", 0.4571, 0.8731, 0.7317], ["Hf", 0.8316, 0.8416, 0.9353], ["O", 0.0863, 0.6917, 0.0393], ["O", 0.3782, 0.4739, 0.9511], ["O", 0.0231, 0.6691, 0.7079], ["O", 0.9811, 0.8698, 0.2563], ["Ti", 0.2448, 0.4823, 0.3306], ["O", 0.2899, 0.8821, 0.5154], ["O", 0.7944, 0.1612, 0.93], ["O", 0.2704, 0.5989, 0.177], ["Hf", 0.1424, 0.7451, 0.2175], ["O", 0.5789, 0.225, 0.1559], ["Hf", 0.3935, 0.5774, 0.7774], ["O", 0.7603, 0.4015, 0.3863], ["Hf", 0.9532, 0.1548, 0.8241], ["Hf", 0.6541, 0.5588, 0.3887], ["O", 0.8947, 0.0844, 0.425], ["O", 0.0217, 0.8207, 0.5001], ["O", 0.8026, 0.8683, 0.5506], ["O", 0.0114, 0.3369, 0.8111], ["O", 0.7951, 0.7351, 0.7621], ["O", 0.6482, 0.893, 0.8828], ["O", 0.3896, 0.1537, 0.7255], ["Hf", 0.1901, 0.3593, 0.9015], ["Hf", 0.4783, 0.2942, 0.8693], ["O", 0.1393, 0.1612, 0.8779], ["O", 0.0783, 0.5439, 0.5124], ["O", 0.236, 0.1011, 0.5462], ["Hf", 0.6457, 0.8159, 0.6797], ["O", 0.9383, 0.3402, 0.5281], ["O", 0.8292, 0.6606, 0.9889], ["O", 0.8149, 0.9496, 0.0894], ["Hf", 0.6787, 0.1126, 0.768], ["Hf", 0.156, 0.7114, 0.5604], ["Hf", 0.9652, 0.5374, 0.0772], ["O", 0.3152, 0.9642, 0.9122], ["Hf", 0.0154, 0.4634, 0.6727], ["O", 0.1093, 0.1037, 0.3461], ["O", 0.8235, 0.474, 0.7061], ["Hf", 0.3088, 0.9819, 0.6967], ["O", 0.8813, 0.4311, 0.1997], ["O", 0.5695, 0.6394, 0.7985], ["O", 0.1698, 0.8458, 0.7165], ["O", 0.4061, 0.1844, 0.4122], ["O", 0.6628, 0.1872, 0.466], ["Hf", 0.729, 0.3391, 0.5696], ["Hf", 0.7267, 0.3605, 0.1167], ["O", 0.4525, 0.8991, 0.3546], ["O", 0.8081, 0.1837, 0.1758], ["O", 0.155, 0.3121, 0.6166], ["O", 0.0063, 0.8552, 0.8786], ["O", 0.3814, 0.3921, 0.7306], ["O", 0.6095, 0.2807, 0.7217], ["Hf", 0.0494, 0.1671, 0.5191], ["Ti", 0.7335, 0.0402, 0.4721], ["Hf", 0.3314, 0.2764, 0.5789], ["O", 0.3317, 0.1226, 0.195], ["O", 0.3285, 0.4301, 0.4652], ["O", 0.996, 0.6281, 0.262], ["O", 0.6087, 0.48, 0.2012], ["O", 0.8354, 0.6175, 0.4515], ["O", 0.614, 0.4137, 0.9499], ["O", 0.8387, 0.4312, 0.9734], ["O", 0.3276, 0.7178, 0.8896], ["O", 0.5966, 0.4665, 0.5368], ["O", 0.3359, 0.6564, 0.6171], ["Hf", 0.1408, 0.7186, 0.8624], ["Hf", 0.4122, 0.7438, 0.4601], ["Hf", 0.9419, 0.4708, 0.3788], ["Ti", 0.441, 0.2411, 0.253], ["O", 0.7102, 0.9431, 0.3271], ["O", 0.1768, 0.5281, 0.7994], ["O", 0.825, 0.1948, 0.68], ["O", 0.8383, 0.9798, 0.7871], ["O", 0.3705, 0.3913, 0.2267], ["O", 0.3297, 0.2441, 0.9796], ["Hf", 0.9489, 0.0558, 0.2247], ["Hf", 0.8611, 0.7908, 0.377], ["O", 0.0252, 0.053, 0.6658], ["Hf", 0.438, 0.5475, 0.1226], ["O", 0.1035, 0.4234, 0.0398], ["Hf", 0.2315, 0.0848, 0.028], ["O", 0.0581, 0.0806, 0.0861], ["O", 0.5072, 0.7187, 0.0708], ["O", 0.5869, 0.7224, 0.5253], ["O", 0.5395, 0.9529, 0.098], ["O", 0.2317, 0.9063, 0.2144]]}, "run_times": ["r²SCAN and HSE06 on the channel in our DFT code, 2 runs (3 to 12 atoms): 24 to 45 s each on 16 vCPUs (AMD EPYC, Intel Xeon).", "melt, quench and vibrations of the glass with PET-MAD, 6 runs (99 atoms): 1,401 to 1,451 s each on 4 vCPUs (AMD EPYC).", "r²SCAN relaxation of the glass in our DFT code, 6 runs (99 atoms): 182 to 562 s each on 16 vCPUs (AMD EPYC).", "levels of the glass in our DFT code, once with HSE06 and twice with dielectric-dependent PBE0, 6 runs (99 atoms): 435 to 839 s each on 16 vCPUs (AMD EPYC, Intel Xeon).", "melt and quench of the film with PET-MAD, 16 runs (132 atoms): 1,565 to 3,953 s each on 4 vCPUs (AMD EPYC).", "relaxation of the sheet on the film with PET-MAD and D3, 16 runs (168 atoms): 408 to 950 s each on 4 vCPUs (AMD EPYC).", "r²SCAN+rVV10 relaxation of the stack in our DFT code, 16 runs (168 atoms): 95 to 374 s each on 16 vCPUs (AMD EPYC, Intel Xeon)."]}